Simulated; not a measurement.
{"formula": "NbMn2", "space_group": "Fd-3m", "property": "altermagnetism and spin splitting", "method": {"name": "r²SCAN", "program": "dft", "known_error": "Its classing of a given order agreed with a second analysis for all 137 antiferromagnets in our tests, so it is as sure as the calculated order and structure."}, "notes": ["The remaining notes are on the crystal's structure and ground state.", "r²SCAN can give a metal moments that are too large, or that the real one lacks, and can choose the wrong order."], "caution": "The crystal's structure or ground state is in some doubt; see the notes after the results.", "values": {"is_altermagnet": false, "largest_spin_moment_within_a_sphere_μB": 2.99, "best_other_order_less_best_altermagnet_meV_per_magnetic_atom": -11}, "structure": {"origin_choice": 2, "cell": {"a": 7.064}, "sites": [["Nb", "8a", 0.125, 0.125, 0.125], ["Mn", "16d", 0.5, 0.5, 0.5]], "relaxed_in": "r²SCAN", "starting_structure": "a calculated one from the Open Quantum Materials Database"}, "ground_state": {"method": "r²SCAN", "program": "dft", "energy_above_hull_meV_per_atom": 55, "magnetic_order": "antiferromagnetic"}, "notes_on_the_results": {"notes": ["In the calculated order, spins are opposed in 2/3 of the Mn–Mn pairs at 2.50 Å. The real crystal's pattern can be another.", "It isn't an altermagnet, since a translation takes one spin's atoms to the other's, which makes the two spins' bands the same at every k-point. Of the orders that were searched, the best altermagnet lies 11 meV per Mn higher. That compares the best order of each sort on the structure and k-points of the search's rougher runs, and so leaves out what each gains by relaxing.", "The remaining notes are on the crystal's structure and ground state.", "The crystal lies 55 meV per atom above another structure of this formula, one from the Materials Project in space group P6_3/mmc.", "In its magnetic order, a distortion shifts atoms by up to 0.05 Å, which is averaged out in the structure that is given."]}}